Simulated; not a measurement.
{"formula": "Ca2Pd4Sn3", "space_group": "Cmce", "property": "optical response and colour of a metal", "method": {"name": "r²SCAN", "program": "dft", "known_error": "In our tests on 21 metals, its reflectance near 633 nm missed the measured one by 4 percentage points in the median, but by 19 to 28 in copper, TiN and AuAl₂, and in an earlier test by 38 in VN."}, "notes": ["The spectrum is that of independent particles, without local fields or spin–orbit coupling. The free electrons' damping isn't calculated, but taken as 0.1 eV. The transitions between bands are smeared by 0.1 eV, and their lifetimes, which would smooth peaks and dips, are left out.", "A reflectance is a flat surface's at normal incidence, and the colour is that of its mirror reflection in daylight. They and ε are means over polarisations. The film is free-standing and has that mean ε, and the sunlight is AM1.5G. The sphere is far smaller than the wavelength, and a value for a range is a mean over photon energy.", "The lowest plasmon is taken as the first energy at which ε₁ rises through zero with an ε₂ under 2, or under 5 if that zero is sharp. The strongest peak of energy loss can lie far higher. Over 8 eV ε₁ often grazes zero, so the plasmon can be many eV wide, and another zero could have counted. Its energy hasn't been tested against measurement."], "structure": {"cell": {"a": 6.13, "b": 16.363, "c": 7.443}, "sites": [["Ca", "8f", 0, 0.0992, 0.4115], ["Pd", "8e", 0.25, 0.4276, 0.25], ["Pd", "8f", 0, 0.1691, 0.0163], ["Sn", "4a", 0, 0, 0], ["Sn", "8e", 0.25, 0.2608, 0.25]], "relaxed_in": "r²SCAN", "starting_structure": "a calculated one from the Open Quantum Materials Database"}, "values": {"unscreened_plasma_energy_of_free_electrons_eV": 4.05, "least_unscreened_plasma_energy_over_polarisations_eV": 3.77, "polarisation_of_plasmon_and_onset": "along b", "lowest_plasmon_eV": 12.44, "interband_onset_eV": null, "reflectance_percent": {"450 nm": 43, "550 nm": 58, "633 nm": 66, "650 nm": 67}, "permittivity_at_633_nm": {"ε1": -8.9, "ε2": 10}, "interband_ε2": {"0.5 eV": 88, "0.75 eV": 62, "1 eV": 39, "1.25 eV": 26, "1.5 eV": 18, "2 eV": 9.7, "3 eV": 7.2, "5 eV": 7.0}, "plasmonic_quality_−ε1/ε2_at_633_nm": 0.88, "colour_CIELAB": {"L*": 80, "a*": 2, "b*": 14, "C*": 14}, "sunlight_absorbed_by_an_opaque_piece_percent": 34, "daylight_through_a_10_nm_film_percent": 42, "width_of_hyperbolic_range_eV": 0.0, "absorption_of_a_small_sphere_in_water_um2_per_um3": {"400 to 700 nm": 30, "700 to 1350 nm": 4.6}, "mean_interband_ε2_from_800_to_2500_nm": 43}, "ground_state": {"method": "r²SCAN", "program": "dft", "energy_above_hull_meV_per_atom": 12, "magnetic_order": "none"}, "notes_on_the_results": {"notes": ["The free electrons' plasma energy is 4.05 eV (3.8 along a, 4.3 along b and 4.0 along c). The plasmon is given for light polarised along b, where the crystal conducts best. That polarisation's ε₁ first rises through zero at 3.14 eV, but with an ε₂ of 6.4 that is too damped to count as a plasmon. The lowest zero that is sharp, or has little loss, is the plasmon at 12.44 eV.", "For light polarised along b, the ε₂ of the transitions between bands is already over 1 at 0.3 eV, the lowest energy that is looked at, so no onset is given. A clear window, in which it stays under 1 just above the plasmon, is looked for only where the plasmon lies under 5 eV.", "At 633 nm, depending on the polarisation, it reflects 67% along a, 66% along b and 64% along c, a contrast of 2 points by the unrounded values.", "The absorption of a small sphere of it in water has no strong, clear peak between 0.5 and 5 eV, but rises to 60 μm² per μm³ by 5 eV. The sphere's plasmon needs ε₁ near −3.5 and a small ε₂.", "From 3.15 eV to 4.14 eV, ε₁ is negative for one polarisation and positive for another, and that is the widest of several such stretches. But to count as hyperbolic it has to be larger in size than ε₂ in both, and no such range is 0.05 eV wide. Within that stretch it comes nearest at 3.60 eV, where ε is −1.7 + 6.3i along a, 1.5 + 6.8i along b and −0.05 + 6.8i along c."]}, "run_times": {"this_property": ["r²SCAN single point with independent-particle optics (18 atoms, 160 k-points, 167 empty bands, k·p interpolation between the k-points): 67 min on 16 vCPUs (AMD EPYC)."]}}